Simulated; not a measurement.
{"formula": "ZnBr2", "space_group": "I4_1/acd", "property": "infrared spectrum", "method": {"name": "r²SCAN+rVV10, from the harmonic vibrations at Γ and the Born charges, with the response to a field in r²SCAN", "program": "dft", "known_error": "In our tests of r²SCAN on 200 measured infrared and Raman lines of 41 crystals, half of the frequencies were within 1.6% and nine in ten within 7%, soft ones worst, but no intensity was compared with a measurement."}, "notes": ["By symmetry, the optical modes are 8A1g + 8B1g + 9B2g + 19Eg, seen in Raman spectra alone; 8A2u + 18Eu, seen in infrared spectra alone; and 8A1u + 9A2g + 8B1u + 9B2u, seen in neither.", "Only a few kinds of bond are examined in naming a mode's motion, so it may also stretch others.", "The lines are at their harmonic, transverse frequencies. Stability away from Γ wasn't calculated. Intensities are areas, averaged over directions and for a mole of the formula as it's written. A relative one has the largest as 100, and is null where symmetry forbids the line. Brackets give the direction of the field that is absorbed. Only the main shares of the kinetic energy are given.", "The remaining notes are on the crystal's structure and ground state.", "The gap of a halide in r²SCAN+rVV10 is typically 25 to 35% too narrow, by our tests."], "caution": "Some of these results are doubtful; see the notes after them.", "structure": {"origin_choice": 2, "cell": {"a": 11.204, "c": 21.837}, "sites": [["Zn", "32g", 0.1159, 0.1244, 0.3128], ["Br", "16d", 0, 0.25, 0.0042], ["Br", "16e", 0.2429, 0, 0.25], ["Br", "32g", 0.0082, -0.0015, 0.8755]], "relaxed_in": "r²SCAN+rVV10", "starting_structure": "a measured one from the Crystallography Open Database"}, "values": {"infrared_active_lines": 26, "strongest_line_cm-1": 196, "its_intensity_km_per_mol": 77.4, "total_intensity_km_per_mol": 254, "highest_polar_longitudinal_frequency_cm-1": 243, "lines": [{"frequency_cm-1": 32, "symmetry": "Eg", "relative_intensity": null, "raman_active": true, "kinetic_energy": "Br 67%, Zn 33%"}, {"frequency_cm-1": 32, "symmetry": "B2g", "relative_intensity": null, "raman_active": true, "kinetic_energy": "Br 60%, Zn 40%"}, {"frequency_cm-1": 39, "symmetry": "Eg", "relative_intensity": null, "raman_active": true, "kinetic_energy": "Br 77%, Zn 23%"}, {"frequency_cm-1": 39, "symmetry": "Eu (⊥ c)", "relative_intensity": 0, "raman_active": false, "kinetic_energy": "Br 81%, Zn 19%"}, {"frequency_cm-1": 40, "symmetry": "Eg", "relative_intensity": null, "raman_active": true, "kinetic_energy": "Br 76%, Zn 24%"}, {"frequency_cm-1": 41, "symmetry": "A1u", "relative_intensity": null, "raman_active": false, "kinetic_energy": "Br 72%, Zn 28%"}, {"frequency_cm-1": 41, "symmetry": "A2g", "relative_intensity": null, "raman_active": false, "kinetic_energy": "Br 76%, Zn 24%"}, {"frequency_cm-1": 43, "symmetry": "Eu (⊥ c)", "relative_intensity": 0, "raman_active": false, "kinetic_energy": "Br 67%, Zn 33%"}, {"frequency_cm-1": 44, "symmetry": "Eg", "relative_intensity": null, "raman_active": true, "kinetic_energy": "Br 76%, Zn 24%"}, {"frequency_cm-1": 44, "symmetry": "B2u", "relative_intensity": null, "raman_active": false, "kinetic_energy": "Br 78%, Zn 22%"}, {"frequency_cm-1": 44, "symmetry": "B1u", "relative_intensity": null, "raman_active": false, "kinetic_energy": "Br 79%, Zn 21%"}, {"frequency_cm-1": 48, "symmetry": "A1g", "relative_intensity": null, "raman_active": true, "kinetic_energy": "Br 77%, Zn 23%"}, {"frequency_cm-1": 49, "symmetry": "A2g", "relative_intensity": null, "raman_active": false, "kinetic_energy": "Br 73%, Zn 27%"}, {"frequency_cm-1": 49, "symmetry": "A2u (∥ c)", "relative_intensity": 0, "raman_active": false, "kinetic_energy": "Br 65%, Zn 35%"}, {"frequency_cm-1": 49, "symmetry": "B2g", "relative_intensity": null, "raman_active": true, "kinetic_energy": "Br 95%"}, {"frequency_cm-1": 50, "symmetry": "Eu (⊥ c)", "relative_intensity": 0, "raman_active": false, "kinetic_energy": "Br 76%, Zn 24%"}, {"frequency_cm-1": 51, "symmetry": "B1g", "relative_intensity": null, "raman_active": true, "kinetic_energy": "Br 67%, Zn 33%"}, {"frequency_cm-1": 51, "symmetry": "Eg", "relative_intensity": null, "raman_active": true, "kinetic_energy": "Br 90%"}, {"frequency_cm-1": 52, "symmetry": "B1u", "relative_intensity": null, "raman_active": false, "kinetic_energy": "Br 65%, Zn 35%"}, {"frequency_cm-1": 52, "symmetry": "A1g", "relative_intensity": null, "raman_active": true, "kinetic_energy": "Br 71%, Zn 29%"}, {"frequency_cm-1": 56, "symmetry": "A2g", "relative_intensity": null, "raman_active": false, "kinetic_energy": "Br 78%, Zn 22%"}, {"frequency_cm-1": 56, "symmetry": "Eu (⊥ c)", "relative_intensity": 0, "raman_active": false, "kinetic_energy": "Br 93%"}, {"frequency_cm-1": 56, "symmetry": "B1g", "relative_intensity": null, "raman_active": true, "kinetic_energy": "Br 74%, Zn 26%"}, {"frequency_cm-1": 58, "symmetry": "Eg", "relative_intensity": null, "raman_active": true, "kinetic_energy": "Br 75%, Zn 25%"}, {"frequency_cm-1": 58, "symmetry": "B2g", "relative_intensity": null, "raman_active": true, "kinetic_energy": "Br 67%, Zn 33%"}, {"frequency_cm-1": 59, "symmetry": "Eu (⊥ c)", "relative_intensity": 0, "raman_active": false, "kinetic_energy": "Br 66%, Zn 34%"}, {"frequency_cm-1": 60, "symmetry": "B1u", "relative_intensity": null, "raman_active": false, "kinetic_energy": "Br 74%, Zn 26%"}, {"frequency_cm-1": 61, "symmetry": "B2u", "relative_intensity": null, "raman_active": false, "kinetic_energy": "Br 74%, Zn 26%"}, {"frequency_cm-1": 61, "symmetry": "Eg", "relative_intensity": null, "raman_active": true, "kinetic_energy": "Br 70%, Zn 30%"}, {"frequency_cm-1": 63, "symmetry": "B2u", "relative_intensity": null, "raman_active": false, "kinetic_energy": "Br 67%, Zn 33%"}, {"frequency_cm-1": 63, "symmetry": "A1u", "relative_intensity": null, "raman_active": false, "kinetic_energy": "Br 70%, Zn 30%"}, {"frequency_cm-1": 64, "symmetry": "A2u (∥ c)", "relative_intensity": 5, "raman_active": false, "kinetic_energy": "Br 75%, Zn 25%"}, {"frequency_cm-1": 65, "symmetry": "A1g", "relative_intensity": null, "raman_active": true, "kinetic_energy": "Br 72%, Zn 28%"}, {"frequency_cm-1": 69, "symmetry": "Eu (⊥ c)", "relative_intensity": 3, "raman_active": false, "kinetic_energy": "Br 71%, Zn 29%"}, {"frequency_cm-1": 70, "symmetry": "A2u (∥ c)", "relative_intensity": 0, "raman_active": false, "kinetic_energy": "Br 84%, Zn 16%"}, {"frequency_cm-1": 70, "symmetry": "B2u", "relative_intensity": null, "raman_active": false, "kinetic_energy": "Br 92%"}, {"frequency_cm-1": 73, "symmetry": "A2g", "relative_intensity": null, "raman_active": false, "kinetic_energy": "Br 85%, Zn 15%"}, {"frequency_cm-1": 73, "symmetry": "Eg", "relative_intensity": null, "raman_active": true, "kinetic_energy": "Br 70%, Zn 30%"}, {"frequency_cm-1": 73, "symmetry": "B2g", "relative_intensity": null, "raman_active": true, "kinetic_energy": "Br 69%, Zn 31%"}, {"frequency_cm-1": 74, "symmetry": "Eu (⊥ c)", "relative_intensity": 3, "raman_active": false, "kinetic_energy": "Br 75%, Zn 25%"}, {"frequency_cm-1": 76, "symmetry": "Eu (⊥ c)", "relative_intensity": 1, "raman_active": false, "kinetic_energy": "Br 75%, Zn 25%"}, {"frequency_cm-1": 76, "symmetry": "B1g", "relative_intensity": null, "raman_active": true, "kinetic_energy": "Br 77%, Zn 23%"}, {"frequency_cm-1": 80, "symmetry": "A1u", "relative_intensity": null, "raman_active": false, "kinetic_energy": "Br 66%, Zn 34%"}, {"frequency_cm-1": 81, "symmetry": "Eg", "relative_intensity": null, "raman_active": true, "kinetic_energy": "Br 72%, Zn 28%"}, {"frequency_cm-1": 84, "symmetry": "Eu (⊥ c)", "relative_intensity": 0, "raman_active": false, "kinetic_energy": "Br 76%, Zn 24%"}, {"frequency_cm-1": 84, "symmetry": "B1g", "relative_intensity": null, "raman_active": true, "kinetic_energy": "Br 74%, Zn 26%"}, {"frequency_cm-1": 86, "symmetry": "A1u", "relative_intensity": null, "raman_active": false, "kinetic_energy": "Br 84%, Zn 16%"}, {"frequency_cm-1": 86, "symmetry": "Eg", "relative_intensity": null, "raman_active": true, "kinetic_energy": "Br 76%, Zn 24%"}, {"frequency_cm-1": 89, "symmetry": "A2u (∥ c)", "relative_intensity": 0, "raman_active": false, "kinetic_energy": "Br 81%, Zn 19%"}, {"frequency_cm-1": 92, "symmetry": "Eu (⊥ c)", "relative_intensity": 2, "raman_active": false, "kinetic_energy": "Br 74%, Zn 26%"}, {"frequency_cm-1": 92, "symmetry": "Eg", "relative_intensity": null, "raman_active": true, "kinetic_energy": "Br 75%, Zn 25%"}, {"frequency_cm-1": 92, "symmetry": "B2g", "relative_intensity": null, "raman_active": true, "kinetic_energy": "Br 86%"}, {"frequency_cm-1": 97, "symmetry": "B2u", "relative_intensity": null, "raman_active": false, "kinetic_energy": "Zn 51%, Br 49%"}, {"frequency_cm-1": 97, "symmetry": "A2g", "relative_intensity": null, "raman_active": false, "kinetic_energy": "Zn 51%, Br 49%"}, {"frequency_cm-1": 100, "symmetry": "A1g", "relative_intensity": null, "raman_active": true, "kinetic_energy": "Br 62%, Zn 38%"}, {"frequency_cm-1": 100, "symmetry": "B1u", "relative_intensity": null, "raman_active": false, "kinetic_energy": "Br 65%, Zn 35%"}, {"frequency_cm-1": 159, "symmetry": "B1u", "relative_intensity": null, "raman_active": false, "kinetic_energy": "Br 99%"}, {"frequency_cm-1": 160, "symmetry": "B2u", "relative_intensity": null, "raman_active": false, "kinetic_energy": "Br 100%"}, {"frequency_cm-1": 161, "symmetry": "A2g", "relative_intensity": null, "raman_active": false, "kinetic_energy": "Br 100%"}, {"frequency_cm-1": 164, "symmetry": "B1g", "relative_intensity": null, "raman_active": true, "kinetic_energy": "Br 95%"}, {"frequency_cm-1": 164, "symmetry": "A1g", "relative_intensity": null, "raman_active": true, "kinetic_energy": "Br 98%"}, {"frequency_cm-1": 166, "symmetry": "A1u", "relative_intensity": null, "raman_active": false, "kinetic_energy": "Br 94%"}, {"frequency_cm-1": 168, "symmetry": "Eu (⊥ c)", "relative_intensity": 2, "raman_active": false, "kinetic_energy": "Br 94%"}, {"frequency_cm-1": 168, "symmetry": "Eg", "relative_intensity": null, "raman_active": true, "kinetic_energy": "Br 94%"}, {"frequency_cm-1": 177, "symmetry": "Eg", "relative_intensity": null, "raman_active": true, "kinetic_energy": "Br 93%"}, {"frequency_cm-1": 177, "symmetry": "B2g", "relative_intensity": null, "raman_active": true, "kinetic_energy": "Br 93%"}, {"frequency_cm-1": 178, "symmetry": "A2u (∥ c)", "relative_intensity": 0, "raman_active": false, "kinetic_energy": "Br 95%"}, {"frequency_cm-1": 178, "symmetry": "Eu (⊥ c)", "relative_intensity": 0, "raman_active": false, "kinetic_energy": "Br 94%"}, {"frequency_cm-1": 194, "symmetry": "A2u (∥ c)", "relative_intensity": 95, "raman_active": false, "kinetic_energy": "Br 50%, Zn 50%", "motion": "stretches Zn–Br"}, {"frequency_cm-1": 194, "symmetry": "B2g", "relative_intensity": null, "raman_active": true, "kinetic_energy": "Zn 50%, Br 50%", "motion": "stretches Zn–Br"}, {"frequency_cm-1": 196, "symmetry": "Eu (⊥ c)", "relative_intensity": 100, "raman_active": false, "kinetic_energy": "Br 51%, Zn 49%", "motion": "stretches Zn–Br"}, {"frequency_cm-1": 196, "symmetry": "Eg", "relative_intensity": null, "raman_active": true, "kinetic_energy": "Br 51%, Zn 49%", "motion": "stretches Zn–Br"}, {"frequency_cm-1": 201, "symmetry": "A2g", "relative_intensity": null, "raman_active": false, "kinetic_energy": "Br 53%, Zn 47%", "motion": "stretches Zn–Br"}, {"frequency_cm-1": 203, "symmetry": "B2u", "relative_intensity": null, "raman_active": false, "kinetic_energy": "Br 54%, Zn 46%", "motion": "stretches Zn–Br"}, {"frequency_cm-1": 203, "symmetry": "B1u", "relative_intensity": null, "raman_active": false, "kinetic_energy": "Br 53%, Zn 47%", "motion": "stretches Zn–Br"}, {"frequency_cm-1": 204, "symmetry": "Eg", "relative_intensity": null, "raman_active": true, "kinetic_energy": "Br 53%, Zn 47%", "motion": "stretches Zn–Br"}, {"frequency_cm-1": 205, "symmetry": "Eu (⊥ c)", "relative_intensity": 12, "raman_active": false, "kinetic_energy": "Br 53%, Zn 47%", "motion": "stretches Zn–Br"}, {"frequency_cm-1": 205, "symmetry": "A1g", "relative_intensity": null, "raman_active": true, "kinetic_energy": "Br 55%, Zn 45%", "motion": "stretches Zn–Br"}, {"frequency_cm-1": 206, "symmetry": "Eg", "relative_intensity": null, "raman_active": true, "kinetic_energy": "Br 54%, Zn 46%", "motion": "stretches Zn–Br"}, {"frequency_cm-1": 207, "symmetry": "Eu (⊥ c)", "relative_intensity": 1, "raman_active": false, "kinetic_energy": "Br 57%, Zn 43%", "motion": "stretches Zn–Br"}, {"frequency_cm-1": 211, "symmetry": "B1g", "relative_intensity": null, "raman_active": true, "kinetic_energy": "Zn 63%, Br 37%", "motion": "stretches Zn–Br"}, {"frequency_cm-1": 211, "symmetry": "Eg", "relative_intensity": null, "raman_active": true, "kinetic_energy": "Zn 59%, Br 41%", "motion": "stretches Zn–Br"}, {"frequency_cm-1": 213, "symmetry": "A1u", "relative_intensity": null, "raman_active": false, "kinetic_energy": "Zn 64%, Br 36%", "motion": "stretches Zn–Br"}, {"frequency_cm-1": 213, "symmetry": "Eu (⊥ c)", "relative_intensity": 9, "raman_active": false, "kinetic_energy": "Zn 63%, Br 37%", "motion": "stretches Zn–Br"}, {"frequency_cm-1": 215, "symmetry": "A1g", "relative_intensity": null, "raman_active": true, "kinetic_energy": "Zn 68%, Br 32%", "motion": "stretches Zn–Br"}, {"frequency_cm-1": 216, "symmetry": "A2u (∥ c)", "relative_intensity": 1, "raman_active": false, "kinetic_energy": "Zn 65%, Br 35%", "motion": "stretches Zn–Br"}, {"frequency_cm-1": 218, "symmetry": "A2g", "relative_intensity": null, "raman_active": false, "kinetic_energy": "Zn 56%, Br 44%", "motion": "stretches Zn–Br"}, {"frequency_cm-1": 219, "symmetry": "B2u", "relative_intensity": null, "raman_active": false, "kinetic_energy": "Zn 50%, Br 50%", "motion": "stretches Zn–Br"}, {"frequency_cm-1": 219, "symmetry": "B1u", "relative_intensity": null, "raman_active": false, "kinetic_energy": "Zn 69%, Br 31%", "motion": "stretches Zn–Br"}, {"frequency_cm-1": 219, "symmetry": "B2g", "relative_intensity": null, "raman_active": true, "kinetic_energy": "Zn 59%, Br 41%", "motion": "stretches Zn–Br"}, {"frequency_cm-1": 221, "symmetry": "A1u", "relative_intensity": null, "raman_active": false, "kinetic_energy": "Zn 56%, Br 44%", "motion": "stretches Zn–Br"}, {"frequency_cm-1": 223, "symmetry": "Eg", "relative_intensity": null, "raman_active": true, "kinetic_energy": "Zn 55%, Br 45%", "motion": "stretches Zn–Br"}, {"frequency_cm-1": 223, "symmetry": "A2g", "relative_intensity": null, "raman_active": false, "kinetic_energy": "Zn 57%, Br 43%", "motion": "stretches Zn–Br"}, {"frequency_cm-1": 224, "symmetry": "A1g", "relative_intensity": null, "raman_active": true, "kinetic_energy": "Zn 67%, Br 33%", "motion": "stretches Zn–Br"}, {"frequency_cm-1": 224, "symmetry": "B1g", "relative_intensity": null, "raman_active": true, "kinetic_energy": "Zn 66%, Br 34%", "motion": "stretches Zn–Br"}, {"frequency_cm-1": 224, "symmetry": "Eu (⊥ c)", "relative_intensity": 71, "raman_active": false, "kinetic_energy": "Zn 56%, Br 44%", "motion": "stretches Zn–Br"}, {"frequency_cm-1": 225, "symmetry": "B1u", "relative_intensity": null, "raman_active": false, "kinetic_energy": "Zn 66%, Br 34%", "motion": "stretches Zn–Br"}, {"frequency_cm-1": 226, "symmetry": "A2u (∥ c)", "relative_intensity": 18, "raman_active": false, "kinetic_energy": "Zn 56%, Br 44%", "motion": "stretches Zn–Br"}, {"frequency_cm-1": 227, "symmetry": "Eu (⊥ c)", "relative_intensity": 2, "raman_active": false, "kinetic_energy": "Zn 55%, Br 45%", "motion": "stretches Zn–Br"}, {"frequency_cm-1": 233, "symmetry": "B1g", "relative_intensity": null, "raman_active": true, "kinetic_energy": "Zn 58%, Br 42%", "motion": "stretches Zn–Br"}, {"frequency_cm-1": 233, "symmetry": "B2u", "relative_intensity": null, "raman_active": false, "kinetic_energy": "Zn 64%, Br 36%", "motion": "stretches Zn–Br"}, {"frequency_cm-1": 234, "symmetry": "Eg", "relative_intensity": null, "raman_active": true, "kinetic_energy": "Zn 56%, Br 44%", "motion": "stretches Zn–Br"}, {"frequency_cm-1": 234, "symmetry": "A1u", "relative_intensity": null, "raman_active": false, "kinetic_energy": "Zn 66%, Br 34%", "motion": "stretches Zn–Br"}, {"frequency_cm-1": 236, "symmetry": "B2g", "relative_intensity": null, "raman_active": true, "kinetic_energy": "Zn 60%, Br 40%", "motion": "stretches Zn–Br"}]}, "ground_state": {"method": "r²SCAN+rVV10", "program": "dft", "energy_above_hull_meV_per_atom": 0, "magnetic_order": "none"}, "notes_on_the_results": {"notes": ["The second strongest line, at 194 cm⁻¹, is 95% as strong as the strongest, so a small error could make them change places.", "The Born charges, as means over directions and each element's atoms, are 1.93 for Zn and −0.97 for Br. A line's dipole needn't follow from the mean Born charges, since their principal values run from −1.81 to −0.43 for Br."]}, "run_times": {"this_property": ["r²SCAN+rVV10 finite-difference Γ-point phonons with their ground state (48 atoms, 2×2×2 k-mesh): 3.8 min on 16 vCPUs (Intel Xeon).", "r²SCAN DFPT permittivity and Born charges with their ground state (48 atoms, 2×2×2 k-mesh, further k-points of its own for the field's response): 49 s on 16 vCPUs (AMD EPYC).", "Together these used 74 vCPU-minutes."]}}